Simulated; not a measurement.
{"formula": "Nd3MnGaS7", "space_group": "P6_3", "property": "magnetic ordering temperature, exchange couplings and magnons", "method": {"name": "r²SCAN linear response, with a classical Monte Carlo", "program": "Our DFT code and UppASD 6.0.2"}, "notes": ["These values belong to the calculated collinear order, which may well not be the real one, and another order would have others.", "The spins are turned slightly, with all the electrons free to relax, and the energy is mapped on E = −Σ J e·e over pairs of unit vectors, so a positive J favours parallel spins.", "The magnons are from linear spin-wave theory without anisotropy.", "The Curie–Weiss temperature is much rougher than an ordering temperature, and can have the wrong sign where couplings compete.", "A coupling's neighbours are the number of such pairs that an atom of its first site has, on average.", "With the same couplings, quantum spins S would have mean-field and Curie–Weiss temperatures (S + 1)/S times as large as these classical ones.", "The remaining notes are on the crystal's structure and ground state.", "Nd is calculated as trivalent, with its 4f electrons held in the core, so their moment and levels are left out. Its PAW file is pslibrary's, regenerated with an added f projector that was set by agreement with VASP.", "r²SCAN can choose the wrong magnetic order, or give one to a crystal that really has none."], "caution": "Some of these results are doubtful; see the notes after them.", "values": {"neel_temperature_without_4f_moments_K": null, "mean_field_temperature_without_4f_moments_K": 339, "curie_weiss_temperature_without_4f_moments_K": -349, "model_keeps_the_order": true, "magnon_bandwidth_meV": 35, "fastest_magnon_speed_km_per_s": 17, "slowest_magnon_speed_km_per_s": 1.3, "mean_spins_with_what_they_induce_μB": {"Mn": 4.93}, "chief_couplings": [{"pair": "Mn–Mn", "distance_Å": 3.08, "neighbours": 2, "spins": "opposed", "J_meV": -44.2}, {"pair": "Mn–Mn", "distance_Å": 6.15, "neighbours": 2, "spins": "parallel", "J_meV": -0.6}, {"pair": "Mn–Mn", "distance_Å": 9.23, "neighbours": 2, "spins": "opposed", "J_meV": -0.19}, {"pair": "Mn–Mn", "distance_Å": 10.47, "neighbours": 12, "spins": "opposed", "J_meV": -0.03}]}, "structure": {"cell": {"a": 10.011, "c": 6.154}, "sites": [["Nd", "6c", 0.1483, 0.3772, 0], ["Mn", "2a", 0, 0, 0.3019], ["Ga", "2b", "1/3", "2/3", 0.4212], ["S", "2b", "1/3", "2/3", 0.7854], ["S", "6c", 0.0963, 0.2375, 0.5658], ["S", "6c", 0.0953, 0.5754, 0.2711]], "relaxed_in": "r²SCAN", "starting_structure": "a calculated one from the Materials Project"}, "ground_state": {"method": "r²SCAN", "program": "our DFT code", "energy_above_hull_meV_per_atom": 0, "magnetic_order_without_4f_moments": "antiferromagnetic"}, "notes_on_the_results": {"notes": ["In this calculation it is an insulator. The 4f spins of Nd are left out, since those electrons are held in the core. So these results are for the other spins alone. In the real crystal the 4f spins couple to those, which can change the order, its temperature and its magnons, most where the other spins' own couplings are weak.", "All of one atom's couplings add up to: Mn +87.6 meV. In such a sum each counts as positive where it favours this order. The model fades them out between 7 and 14 Å, and each sum is of the faded ones, though the chief couplings are given whole. In the model, parallel spins lie 89 meV per spin above this order, with the structure held.", "In the model this order is stable against every small turn, so no spiral, canting or other order lies lower.", "In a classical Monte Carlo (UppASD) it orders at 19 K, against 339 K in mean field. Its couplings of over a twentieth of the strongest join the spins only into chains. The Monte Carlo's figure then rests on what little holds the order together, and on the shape of the sample that was simulated, so it isn't given as a value. Whether and where the real crystal orders would also depend on quantum fluctuations and on the anisotropy, which is left out.", "The response is on a k-mesh of 45 points, with a smearing of 0.05 eV.", "For Cr, Mn, Fe and Ni, r²SCAN's couplings are usually too strong (judging by Alaei et al., arXiv:2504.15764). Classical spins order too low, which partly hides that in the temperature.", "The remaining notes are on the crystal's structure and ground state.", "Without a U, the gap in r²SCAN of a compound with moments on an open d shell can be several times too narrow."]}, "run_times": {"this_property": ["Our DFT code, r²SCAN single point (24 atoms, 45 k-points, spin-polarised, light settings): 18 s on 16 vCPUs (AMD EPYC).", "Our DFT code, r²SCAN single point with exchange couplings (24 atoms, 45 k-points, spin-polarised): 2.8 min on 16 vCPUs (Intel Xeon).", "UppASD, classical Heisenberg Monte Carlo temperature scan with the model's ground state and spin waves (2 spins and 50 couplings per cell, supercells of some thousands of spins): 2.9 min on 2 vCPUs (AMD EPYC).", "Together these used 55 vCPU-minutes."]}}